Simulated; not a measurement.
{"material": "amorphous B₀.₅Ba₀.₅O₀.₉₁N₀.₂₃ on GaN", "family": "amorphous insulators on GaN and silicon carbide", "design": {"channel": "GaN", "host": "Ba", "guest": "B", "share": 0.5, "nitrogen": 0.2}, "what": "band alignment of amorphous B₀.₅Ba₀.₅O₀.₉₁N₀.₂₃ on GaN(0001)", "method": "The line-up is the mean of 10 stacks in r²SCAN, and the insulator's edges are the median of 6 vibrating cells in dielectric-dependent PBE0. All were quenched with the learned potential PET-MAD. The channel's edges are HSE06's, with spin–orbit coupling. The code is our DFT code, but for the channel's lattice and spin–orbit shift and the permittivity, which are VASP's. The interfaces are abrupt, with no interlayer. A stack has a gap if r²SCAN gives it over 0.3 eV at its one k-point. The others are averaged in, and the barriers are unsound if they are the majority. The optical permittivity is from r²SCAN in VASP.", "check_against_measurements": {"summary": "Barriers for holes were compared with 18 photoemission values from three groups, mostly of simple oxides on GaN. A change of insulator within one group's values was 0.63 eV off, against 1.03 eV for predicting no change, but among the metal oxides alone it was hardly better than predicting no change. Barriers for electrons failed the same check (1.6 eV off, no better than no change), and oxynitrides, the interface's own dipole and the other properties are unchecked.", "properties": {"barrier for holes": {"bar": "missed, with an error in a change of 0.63 eV, where 0.5 was allowed and predicting no change gives 1.03", "least_change_taken_as_resolved": "0.65 eV"}}, "failed": {"barrier for electrons": "an error in a change of 1.63 eV, against a bar of 0.50 and 1.60 for predicting no change"}}, "known_limit": "Against 12 measured cases on GaN and SiC, ten of this method's conduction edges were within about 0.8 eV, as often high as low. MgO's was about 3 eV too low, and that of an oxide of Al and Ti 1.5 eV too high. So a change in the barrier for electrons between insulators was no better than predicting none.", "caveats": ["By our own rule, a cell is partly crystallised if its cations' strongest Bragg peak is over half a perfect crystal's. Glassy ones have 0.15 to 0.4 of it, and some lie between.", "The hybrid's gaps of these glasses can miss those of real films by about 2 eV either way. Silica's is 9.9 eV against a measured 8.9 (Afanas'ev and Stesmans, 2000), and MgO's barriers on GaN are 2.3 eV for holes and 0.1 for electrons, against a measured 1.2 and 2.8 (Supardan and colleagues, 2019)."], "percent_of_stacks_with_a_gap": 90.0, "channel_gap_ev": 3.154, "values": {"electron_barrier_ev": 2.108, "hole_barrier_ev": 0.062, "insulator_gap_ev": 5.323, "density_g_cm3": 3.966, "optical_permittivity": 2.924}, "standard_errors_of_sampling": {"electron_barrier_ev": 0.156, "hole_barrier_ev": 0.194, "insulator_gap_ev": 0.109, "density_g_cm3": 0.083, "optical_permittivity": 0.053}, "partly_crystallised_but_counted_with_the_rest": {"stacks": "0 of 10", "cells_of_the_glass": "0 of 6"}, "definitions": "The barrier for holes is the channel's valence edge less the insulator's, and that for electrons is the insulator's conduction edge less the channel's. By our own rule, the glass's valence edge passes over one filled level for every 20 anions, which in oxides usually puts it 0.2 to 0.7 eV under the highest, and with nitrogen can put it further. Its conduction edge passes over up to as many empty levels that are spread over fewer than ten atoms.", "run_times": ["r²SCAN and HSE06 on the channel's crystal in our DFT code (4 atoms): 11 s on 16 vCPUs (Intel Xeon).", "melt, quench and vibrations of the glass with PET-MAD, 6 runs (111 atoms): 1,633 to 2,477 s each on 4 vCPUs (AMD EPYC).", "r²SCAN relaxation of the glass in our DFT code, 6 runs (111 atoms): 252 to 804 s each on 16 vCPUs (AMD EPYC, Intel Xeon).", "levels of the glass in our DFT code, once with HSE06 and twice with dielectric-dependent PBE0, 6 runs (111 atoms): 382 to 798 s each on 16 vCPUs (Intel Xeon).", "melt and quench of the insulator on the channel with PET-MAD, 10 runs (296 atoms): 1,240 to 1,896 s each on 16 vCPUs (AMD EPYC).", "r²SCAN relaxation of the stack in our DFT code, 10 runs (386 atoms): 571 to 1,729 s each on 16 vCPUs (AMD EPYC, Intel Xeon)."]}